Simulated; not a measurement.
{"formula": "BaMg2Zn3", "space_group": "Cmcm", "property": "optical response and colour of a metal", "method": {"name": "r²SCAN", "program": "dft", "known_error": "In our tests on 21 metals, its reflectance near 633 nm missed the measured one by 4 percentage points in the median, but by 19 to 28 in copper, TiN and AuAl₂, and in an earlier test by 38 in VN."}, "notes": ["The spectrum is that of independent particles, without local fields or spin–orbit coupling. The free electrons' damping isn't calculated, but taken as 0.1 eV. The transitions between bands are smeared by 0.1 eV, and their lifetimes, which would smooth peaks and dips, are left out.", "A reflectance is a flat surface's at normal incidence, and the colour is that of its mirror reflection in daylight. They and ε are means over polarisations. The film is free-standing and has that mean ε, and the sunlight is AM1.5G. The sphere is far smaller than the wavelength, and a value for a range is a mean over photon energy.", "The lowest plasmon is taken as the first energy at which ε₁ rises through zero with an ε₂ under 2, or under 5 if that zero is sharp. The strongest peak of energy loss can lie far higher. Over 8 eV ε₁ often grazes zero, so the plasmon can be many eV wide, and another zero could have counted. Its energy hasn't been tested against measurement."], "values": {"unscreened_plasma_energy_of_free_electrons_eV": 3.55, "least_unscreened_plasma_energy_over_polarisations_eV": 3.42, "polarisation_of_plasmon_and_onset": "none, as they are those of the mean ε", "lowest_plasmon_eV": 10.45, "interband_onset_eV": null, "reflectance_percent": {"450 nm": 68, "550 nm": 68, "633 nm": 66, "650 nm": 66}, "permittivity_at_633_nm": {"ε1": -11, "ε2": 23}, "interband_ε2": {"0.5 eV": 73, "0.75 eV": 50, "1 eV": 41, "1.25 eV": 37, "1.5 eV": 31, "2 eV": 23, "3 eV": 8.1, "5 eV": 2.7}, "plasmonic_quality_−ε1/ε2_at_633_nm": 0.47, "colour_CIELAB": {"L*": 86, "a*": 0, "b*": 0, "C*": 0}, "sunlight_absorbed_by_an_opaque_piece_percent": 32, "daylight_through_a_10_nm_film_percent": 21, "width_of_hyperbolic_range_eV": 0.0, "absorption_of_a_small_sphere_in_water_um2_per_um3": {"400 to 700 nm": 15, "700 to 1350 nm": 4.2}, "mean_interband_ε2_from_800_to_2500_nm": 44}, "structure": {"cell": {"a": 11.026, "b": 8.617, "c": 5.995}, "sites": [["Ba", "4c", 0, 0.177, 0.25], ["Mg", "8e", 0.2994, 0, 0], ["Zn", "4c", 0, 0.5992, 0.25], ["Zn", "8g", 0.1773, 0.7817, 0.25]], "relaxed_in": "r²SCAN", "starting_structure": "a calculated one from the Open Quantum Materials Database"}, "ground_state": {"method": "r²SCAN", "program": "dft", "energy_above_hull_meV_per_atom": 11, "magnetic_order": "none"}, "notes_on_the_results": {"notes": ["The free electrons' plasma energy is 3.55 eV (3.5 along a, 3.8 along b and 3.4 along c). With the transitions between bands, the lowest plasmon lies at 10.45 eV, where the mean ε₁ rises through zero and ε₂, with the free electrons' part, is 0.41.", "The mean ε₂ of the transitions between bands is already over 1 at 0.3 eV, the lowest energy that is looked at, so no onset is given. A clear window, in which it stays under 1 just above the plasmon, is looked for only where the plasmon lies under 5 eV.", "The absorption of a small sphere of it in water has no strong, clear peak between 0.5 and 5 eV, but rises to 201 μm² per μm³ by 5 eV. The sphere's plasmon needs ε₁ near −3.5 and a small ε₂.", "From 0.65 eV to 1.07 eV, ε₁ is negative for one polarisation and positive for another. But to count as hyperbolic it has to be larger in size than ε₂ in both, and no such range is 0.05 eV wide. Within that stretch it comes nearest at 0.84 eV, where ε is −24 + 57i along a, −14 + 37i along b and 7.8 + 52i along c."]}, "run_times": {"this_property": ["r²SCAN single point with independent-particle optics (12 atoms, 200 k-points, 90 empty bands, k·p interpolation between the k-points): 36 min on 4 vCPUs (AMD EPYC)."]}}